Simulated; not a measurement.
{"formula": "Be2GeSiP4", "space_group": "I-4", "property": "self-trapping of a carrier as a small polaron", "of": {"carrier": "electron"}, "method": {"name": "r²SCAN supercell at one k-point, searched from several distortions in PBEsol, with the carrier's self-interaction avoided by taking its energy from an orbital of the distorted, neutral cell and its forces from a run with a twentieth of it", "program": "VASP 6.6.1, with our DFT code for the permittivities", "known_error": "In 34 cases in oxides and halides, of which only three were free holes, it agreed with measurement on whether a carrier traps itself."}, "notes": ["A starting distortion around a single atom was calculated for Ge and Si, and for no other element.", "Only a few of the crystal's bonds and sites were distorted, so a trap elsewhere isn't ruled out."], "structure": {"cell": {"a": 5.152, "c": 10.293}, "sites": [["Be", "2a", 0, 0, 0], ["Be", "2c", 0, 0.5, 0.25], ["Ge", "2b", 0, 0, 0.5], ["Si", "2d", 0, 0.5, 0.75], ["P", "8g", 0.2306, 0.2437, 0.1274]], "relaxed_in": "r²SCAN", "starting_structure": "a calculated one from the Open Quantum Materials Database"}, "values": {"trapping_energy_eV": 0.0}, "ground_state": {"method": "r²SCAN", "program": "our DFT code", "energy_above_hull_meV_per_atom": 0, "magnetic_order": "none"}, "notes_on_the_results": {"notes": ["The supercell has 48 atoms, and its images lie 9.6 Å apart. In that cell, at one mean-value k-point, away from Γ, VASP relaxed two starting distortions with PBEsol, in which none bound the electron, and then the likeliest of them with r²SCAN. In r²SCAN, at that k-point, the undistorted cell's lowest empty orbital is 45% on P, 43% on Ge and 8% on Be, counting only what lies within spheres about the atoms, which would miss much of it if it is s-like.", "No self-trapped electron was found. From the likeliest starting structure it spread too far to count as localised in both functionals, even when the forces that it exerts on the atoms were artificially increased. So the trapping energy is given as 0. A large polaron, wider than the cell, isn't ruled out.", "The remaining notes are on the crystal's structure and ground state.", "At its size, the gap in r²SCAN is typically 20 to 40% too narrow, by our tests, and can be under half the real one."]}, "run_times": {"this_property": ["Our DFT code, r²SCAN single point (8 atoms, 75 k-points): 7 s on 4 vCPUs (AMD EPYC).", "Our DFT code, r²SCAN DFPT Γ-point phonons, permittivity and Born charges with their ground state (8 atoms, 128 k-points, 432-point k-mesh for the density and further k-points of its own for the field's response): 24 s on 16 vCPUs (AMD EPYC)."]}}